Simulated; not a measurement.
{"formula": "PbTc2O3F6", "space_group": "P-3m1", "property": "magnetic ground state among collinear orders", "method": {"name": "r²SCAN", "program": "dft", "known_error": "On oxides and halides that come out as metals without a U in our tests, it told rightly whether a magnet has a net moment or is an antiferromagnet in 25 of 44, and gave moments to 32 of 38 that have no magnetic order. Its competing phases and elements may have used any of our builds. Put on one zero, their energies agreed within 0.13 meV per atom in nine of ten, but about one magnetic run in fifty ended in another state."}, "notes": ["The moments are spins alone, and a site's is that within a sphere whose radius is about 0.4 of its atom's shortest bond.", "The values with spin–orbit coupling rest on a further run, with no atom moved and the spins started along c. All the others leave it out.", "The polarisation is averaged over about 0.1 eV.", "Without a U, r²SCAN can turn an insulating oxide or halide with moments into a metal.", "r²SCAN can give a metal moments that are too large, or that the real one lacks, and can choose the wrong order."], "caution": "Some of these results are doubtful; see the notes after them.", "structure": {"cell": {"a": 5.551, "c": 7.705}, "sites": [["Pb", "1a", 0, 0, 0], ["Tc", "2d", "1/3", "2/3", 0.3858], ["O", "3f", 0.5, 0, 0.5], ["F", "6i", 0.1789, 0.8211, 0.2198]], "relaxed_in": "r²SCAN", "starting_structure": "a calculated one from the Alexandria database"}, "values": {"magnetic_order": "ferromagnetic", "kind_of_order_is_decided_in_this_method": false, "net_moment_μB_per_formula_unit": 0.67, "magnetisation_T": 0.038, "site_moments_μB": {"Tc": 0.17}, "spin_polarisation_at_fermi_level_percent": 1, "with_spin_orbit": {"sizes_of_spin_moments_μB": {"Tc": 0.16}, "net_spin_moment_μB_per_formula_unit": 0.63}, "without_it_on_the_same_k_points": {"sizes_of_spin_moments_μB": {"Tc": 0.16}, "net_spin_moment_μB_per_formula_unit": 0.66}, "list_of_orders": [{"order": "spins opposed in none of the Tc–Tc pairs at 3.66 Å and all at 6.75 Å", "energy_meV_per_magnetic_atom": 0.0}, {"order": "parallel spins (0.1 μB on Tc)", "energy_meV_per_magnetic_atom": 0}, {"order": "spins opposed in 1/3 of the Tc–Tc pairs at 3.66 Å and 1/3 at 6.75 Å", "energy_meV_per_magnetic_atom": 31}, {"order": "spins opposed in 1/3 of the Tc–Tc pairs at 3.66 Å and 2/3 at 6.75 Å", "energy_meV_per_magnetic_atom": 31}]}, "ground_state": {"method": "r²SCAN", "program": "dft", "energy_above_hull_meV_per_atom": 4}, "notes_on_the_results": {"notes": ["By their coarse meshes of k-points, the list's energies can be several meV off.", "The magnetic order is undecided, since the lowest states are too close to rank with confidence. One of them has opposed spins and no net moment, and the values are for another. The pairs that O bridges at over 140° are Tc–O–Tc at 3.66 Å (180°).", "This is the lowest state found from nine collinear starts. The list's distances and energies, per Tc, are from rougher runs with fewer k-points, on the structure relaxed from parallel spins. With the full k-points, and relaxed only where that promised a gain, the best other state lies within 0.1 meV per Tc of it. The list leaves out the state without moments, which lies at +45."]}}